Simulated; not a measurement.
{"material": "amorphous InGaZnO₄", "defect": "interstitial Pt", "method": "These results are calculated by density functional theory, in the hybrid HSE06 unless a key names another functional. The film is modelled by 6 periodic cells, with no surface, which were chosen from 8 for a low energy and a wide gap. First the learned potential PET-MAD-S 1.6 quenched them from the melt at about 60 K/ps, with springs to keep hot anions from pairing. r²SCAN then aged each by keeping whichever of over 100 local disturbances lowered it, and r²SCAN+rVV10 relaxed it to zero stress. Plain r²SCAN then relaxed its atoms once more. Each site is a random hollow of a cell. The film only relaxes about the defect, and isn't melted or annealed with it, so an impurity that was there during growth may be bonded otherwise. The search can move the defect by a bond or more, and to another place at each charge. Our plane-wave PAW DFT code relaxed each charge at fixed volume and spin, first in r²SCAN (500 eV) from distorted starts and from the neighbouring charges' structures, and then in HSE06 (450 eV) from the best of those, at the k-point (¼, ¼, ¼), with Γ too for the band edges. Spin–orbit coupling and zero-point motion are left out. Charged cells have Kumagai and Oba's correction, and vertical levels that of Gake et al., both in our own code, with the film's dielectric constants from perturbation theory in r²SCAN, at Γ in one to three of its cells.", "known_error": "In our tests, mostly on vacancies, H and main-group guests in oxides and nitrides, a site's thermodynamic level in HSE06 moved by 0.05 eV in VASP at the same structures (root mean square), by 0.2 in a cell four times as large, and by 0.2 with 60% more starts, which moved a mean of six sites by 0.1. Most hardly moved, and a few by 1 eV or more. Those starts moved HSE06's vertical levels by 0.4 eV, and formation energies in both HSE06 and r²SCAN by 0.2, apart from two sites in Si₃N₄. Where we compared them, HSE06's gaps of such cells lay from about 1.5 eV under measured ones (SiO₂ and AlN) to about 1 over (Nb₂O₅), so whether a level near an edge is in a real film's gap isn't settled.", "check_against_measurements": "In HSE06, eleven vertical levels in amorphous oxides were 0.9 eV from measured absorption, photoemission and detrapping energies (root mean square), which misses our bar of 0.6, though an absorption also has the attraction that these leave out. The error in a change was 1.2 eV, against 2.1 for predicting none. HSE06's thermodynamic levels in two silicate glasses failed against redox potentials in melts: under 80% of pairs were in order, and changes were worse than predicting none. A melt compensates each charge and these cells don't, and the errors follow the defect's charge, by about 1 eV for each unit.", "definitions": "A level is the Fermi level at which two relaxed charges are equal in energy, whatever barrier lies between them. A vertical level keeps the atoms of its first charge, and has no attraction between electron and hole. Each method's edges are its own highest filled and lowest empty levels of the same cell with nothing added. They can be tail states, and they and the film's own traps can lie on the miscoordinated atoms that a fast quench leaves. U is the level at which a charge gains an electron less that at which it loses one. It is given only at sites where every carrier is on or beside the defect, and the spin on the Pt changes in both steps with no bond between anions made or broken, so its mean needn't be the difference of the mean levels. A carrier counts as spread if under about half of it lies in a sphere of 15 atoms' volume. So small a cell can't hold a shallow, hydrogen-like state. A state with no unpaired electron is spin-restricted. Each method has its own state of each charge, which is the lowest that it found, except that one with a spread carrier has to be 0.7 eV lower to count, and one with a carrier trapped elsewhere 0.5 eV. Charges that weren't tried can be lower, as the film itself can trap further carriers. A bond is any contact within 0.45 Å of the covalent radii's sum that no third atom bridges at over 80°. Formation energies have the Fermi level at the method's own valence edge, and exchange atoms with fcc Pt. They leave out what the glass itself gained, where undoing the defect shows a gain. If the Pt held all the change, its formal valence would be the charge. An atom's spin or share is that in its Voronoi cell.", "charges_tried": ["+3", "+2", "+1", "0", "−1"], "charges_left_out_as_too_large_for_the_cell": ["+4"], "site": "3 of 6", "place_angstrom": [8.14, 3.58, 7.51], "the_host_cells_atoms_by_number_of_bonds_in_r2scan": {"Ga": {"4": 9, "5": 6}, "In": {"5": 5, "6": 10}, "O": {"3": 24, "4": 36}, "Zn": {"4": 10, "5": 5}}, "structure_before_relaxing_made_from_the_r2scan_host": {"lattice_angstrom": [[11.193, -0.262, -0.136], [-0.263, 10.803, -0.078], [-0.131, -0.079, 10.673]], "positions_angstrom": {"Ga1": [0.13, 7.38, 0.63], "Ga2": [2.57, 9.74, 6.59], "Ga3": [3.86, 1.04, 4.49], "Ga4": [5.54, 6.13, 0.78], "Ga5": [6.96, 1.76, 7.5], "Ga6": [9.32, 9.32, 11.38], "Ga7": [7.17, 3.53, 2.09], "Ga8": [4.3, 9.15, 3.38], "Ga9": [9.48, 0.46, 6.67], "Ga10": [1.56, 3.1, 3.45], "Ga11": [9.74, 8.74, 3.86], "Ga12": [3.21, 8.13, 0.65], "Ga13": [6.94, 7.1, 3.56], "Ga14": [5.36, 2.3, 10.32], "Ga15": [8.97, 8.47, 6.85], "In16": [2.09, 1.77, 6.79], "In17": [7.76, 2.2, 4.61], "In18": [4.68, 3.79, 7.03], "In19": [1.55, 6.71, 3.29], "In20": [4.29, 6.9, 5.77], "In21": [10.52, 3.91, 1.05], "In22": [4.56, 4.21, 3.6], "In23": [0.8, 10.43, 9.0], "In24": [10.08, 5.67, 8.34], "In25": [3.47, 1.12, 1.37], "In26": [7.38, 5.16, 6.05], "In27": [1.71, 4.87, 6.41], "In28": [4.36, 10.01, 8.98], "In29": [6.05, 9.75, 5.97], "In30": [10.47, 2.58, 8.89], "O31": [6.67, 5.79, 10.16], "O32": [5.87, 8.57, 9.52], "O33": [6.16, 5.68, 4.44], "O34": [0.9, 1.2, 2.87], "O35": [2.98, 0.22, 8.07], "O36": [9.38, 7.53, 10.98], "O37": [10.04, 7.03, 6.79], "O38": [8.85, 4.21, 4.88], "O39": [2.71, 8.86, 9.72], "O40": [5.22, -0.16, 4.45], "O41": [5.42, 5.82, 7.2], "O42": [2.51, 4.77, 2.8], "O43": [8.6, 4.72, 1.95], "O44": [3.66, 4.84, 5.39], "O45": [9.15, 9.92, 8.02], "O46": [8.77, 7.16, 3.83], "O47": [5.62, 4.69, 1.85], "O48": [3.22, 7.77, 4.12], "O49": [0.42, 6.83, 9.6], "O50": [-0.2, 3.56, 3.12], "O51": [3.35, 2.34, 3.22], "O52": [8.77, 1.85, 7.92], "O53": [-0.13, 6.12, 1.99], "O54": [9.45, 4.27, 9.84], "O55": [0.45, 5.91, 4.91], "O56": [8.03, 5.49, 7.95], "O57": [7.86, 10.2, 0.2], "O58": [9.86, 1.55, 5.19], "O59": [4.2, 8.91, 6.79], "O60": [9.37, 9.59, 5.44], "O61": [5.9, 2.95, 8.68], "O62": [3.92, 3.08, 0.32], "O63": [7.15, 2.77, 0.35], "O64": [11.04, 4.04, 7.35], "O65": [5.83, 8.32, 4.36], "O66": [7.58, 0.6, 5.98], "O67": [0.3, 1.29, 7.91], "O68": [6.65, 3.17, 6.26], "O69": [9.58, 9.92, 2.47], "O70": [3.78, 6.37, 0.36], "O71": [10.19, 1.86, 0.18], "O72": [6.25, 0.13, 8.1], "O73": [2.97, 10.47, 2.74], "O74": [1.63, 8.0, 1.54], "O75": [8.46, 1.89, 2.61], "O76": [1.28, 3.08, 5.32], "O77": [-0.26, 9.97, 10.75], "O78": [1.03, 9.05, 7.35], "O79": [1.89, 1.07, 10.51], "O80": [2.33, 6.77, 6.89], "O81": [4.07, 2.02, 6.03], "O82": [2.71, 3.54, 7.93], "O83": [0.37, 8.59, 4.12], "O84": [4.63, 8.82, 1.57], "O85": [7.16, 8.22, 7.02], "O86": [6.14, 2.79, 3.45], "O87": [6.78, 7.31, 1.72], "O88": [5.08, 0.62, 0.07], "O89": [1.14, 3.99, 0.0], "O90": [2.34, 0.1, 5.33], "Zn91": [9.83, 5.36, 3.58], "Zn92": [2.28, 2.82, 9.67], "Zn93": [7.39, 9.79, 8.87], "Zn94": [10.49, 3.36, 5.53], "Zn95": [0.44, 1.03, 1.0], "Zn96": [2.74, 4.76, 0.84], "Zn97": [8.29, 6.26, 0.84], "Zn98": [6.44, 6.92, 8.48], "Zn99": [6.34, 9.05, 0.74], "Zn100": [7.48, 4.16, 9.4], "Zn101": [1.2, 10.24, 3.52], "Zn102": [8.39, 1.27, 0.77], "Zn103": [10.22, 1.29, 3.25], "Zn104": [0.48, 7.66, 5.94], "Zn105": [1.86, 7.53, 8.55], "Pt106": [8.14, 3.58, 7.51]}}, "gap_in_hse06_ev": 2.7, "gap_in_r2scan_ev": 1.5, "levels": [{"charges": "+3/+2", "above_valence_edge_in_hse06_ev": 0.59, "below_conduction_edge_in_hse06_ev": 2.11, "above_valence_edge_in_r2scan_ev": -0.36}, {"charges": "+2/+1", "above_valence_edge_in_hse06_ev": 3.32, "below_conduction_edge_in_hse06_ev": -0.62, "above_valence_edge_in_r2scan_ev": 2.28, "notes_on_hse06": ["Here it lies above the conduction edge, so charge +1 is at best metastable."]}, {"charges": "+1/0", "above_valence_edge_in_hse06_ev": 2.03, "below_conduction_edge_in_hse06_ev": 0.68, "above_valence_edge_in_r2scan_ev": 1.23}, {"charges": "0/−1", "above_valence_edge_in_hse06_ev": 3.21, "below_conduction_edge_in_hse06_ev": -0.51, "above_valence_edge_in_r2scan_ev": 2.28, "notes_on_hse06": ["Here it lies above the conduction edge, so charge −1 is at best metastable."]}, {"charges": "+2/0", "above_valence_edge_in_hse06_ev": 2.67, "below_conduction_edge_in_hse06_ev": 0.03, "above_valence_edge_in_r2scan_ev": 1.75}], "vertical_levels": [{"from_charge": "+3", "to_charge": "+2", "above_valence_edge_in_hse06_ev": 1.89, "below_conduction_edge_in_hse06_ev": 0.81}, {"from_charge": "+2", "to_charge": "+3", "above_valence_edge_in_hse06_ev": -0.51, "below_conduction_edge_in_hse06_ev": 3.22, "notes_on_hse06": ["Here it lies within the valence band."]}, {"from_charge": "+1", "to_charge": "+2", "above_valence_edge_in_hse06_ev": 0.92, "below_conduction_edge_in_hse06_ev": 1.78}, {"from_charge": "+1", "to_charge": "0", "above_valence_edge_in_hse06_ev": 3.08, "below_conduction_edge_in_hse06_ev": -0.38, "notes_on_hse06": ["Here it lies within the conduction band."]}, {"from_charge": "0", "to_charge": "+1", "above_valence_edge_in_hse06_ev": 0.81, "below_conduction_edge_in_hse06_ev": 1.9}, {"from_charge": "−1", "to_charge": "0", "above_valence_edge_in_hse06_ev": 1.84, "below_conduction_edge_in_hse06_ev": 0.86}], "u_by_charge_in_hse06_ev": {"+2": 2.73, "+1": -1.29, "0": 1.18}, "states_in_hse06": [{"charge": "+3", "unpaired_electrons": 1, "carriers": "on or beside the defect", "lowest_of_the_charges_tried_at_fermi_levels": "below 0.59 eV", "formation_energy_in_r2scan_ev": 0.25, "correction_included_in_hse06_ev": 1.98, "bonds_of_the_added_Pt": "O at 1.91, O at 1.92, O at 2.00, O at 2.07, Zn at 2.57 Å", "atoms_with_most_spin": [{"atom": "Pt106", "spin": 0.53}, {"atom": "O52", "spin": 0.27, "from_the_added_atom_angstrom": 1.9, "bonds": "Pt at 1.91, Ga at 2.00, In at 2.22 Å"}, {"atom": "O56", "spin": 0.18, "from_the_added_atom_angstrom": 1.9, "bonds": "Pt at 1.92, In at 2.07, In at 2.19 Å"}], "other_minima": [{"uncorrected_energy_over_this_in_hse06_ev": 0.28, "unpaired_electrons": 1}], "unpaired_electrons_tried_in_either_method": [1, 3], "starts": {"HSE06": 2, "r²SCAN": 21}, "largest_force_ev_per_angstrom": 0.037, "relaxed_positions_of_atoms_that_moved_over_0.15_angstrom": {"Ga5": [5.98, 1.52, 7.07], "Ga9": [9.14, 0.42, 6.57], "Ga13": [6.83, 7.21, 3.37], "In17": [7.77, 2.39, 4.71], "In18": [4.64, 3.99, 7.21], "In20": [4.14, 6.86, 5.74], "In23": [1.01, 10.4, 9.05], "In24": [10.22, 5.71, 8.27], "In26": [7.31, 5.62, 5.89], "In29": [6.11, 9.56, 5.84], "In30": [10.76, 2.48, 9.02], "O31": [6.25, 5.53, 9.86], "O33": [5.96, 5.97, 4.38], "O35": [3.15, 0.21, 8.05], "O38": [8.8, 4.38, 4.93], "O40": [5.04, -0.22, 4.63], "O43": [8.52, 4.58, 1.56], "O45": [8.93, 9.92, 7.87], "O46": [8.75, 7.15, 3.54], "O48": [3.33, 7.74, 4.01], "O50": [-0.27, 3.66, 3.25], "O52": [8.91, 1.8, 8.01], "O54": [9.44, 4.13, 9.54], "O56": [8.1, 5.47, 7.81], "O59": [4.24, 8.78, 6.67], "O60": [9.12, 9.58, 5.32], "O61": [5.41, 2.58, 8.54], "O65": [6.13, 8.74, 3.9], "O66": [7.33, 0.7, 5.92], "O67": [0.54, 1.3, 8.08], "O68": [6.85, 3.29, 6.52], "O72": [6.15, -0.1, 7.94], "O81": [4.39, 2.03, 6.13], "O85": [7.19, 7.84, 6.65], "O86": [6.1, 2.93, 3.66], "O87": [6.81, 7.2, 1.52], "Zn91": [10.1, 5.25, 3.77], "Zn93": [7.35, 9.93, 8.93], "Zn97": [8.74, 6.5, 1.58], "Zn98": [6.27, 6.92, 8.5], "Zn100": [7.63, 4.37, 10.37], "Pt106": [8.18, 3.56, 7.99]}}, {"charge": "+2", "unpaired_electrons": 0, "carriers": "on or beside the defect", "lowest_of_the_charges_tried_at_fermi_levels": "above 0.59 eV and below 2.67 eV", "formation_energy_in_r2scan_ev": -0.12, "correction_included_in_hse06_ev": 1.03, "bonds_of_the_added_Pt": "O at 2.01, O at 2.01, O at 2.05, O at 2.08 Å", "other_minima": [{"uncorrected_energy_over_this_in_hse06_ev": 0.19, "unpaired_electrons": 0}], "unpaired_electrons_tried_in_either_method": [0, 2], "starts": {"HSE06": 2, "r²SCAN": 18}, "largest_force_ev_per_angstrom": 0.022, "relaxed_positions_of_atoms_that_moved_over_0.15_angstrom": {"Ga1": [0.14, 7.37, 0.78], "Ga3": [4.05, 1.09, 4.56], "Ga4": [5.51, 6.01, 0.62], "Ga5": [6.94, 1.66, 7.62], "Ga8": [4.3, 8.99, 3.19], "Ga9": [9.78, 0.34, 6.54], "Ga10": [1.7, 3.01, 3.42], "Ga12": [3.14, 8.0, 0.49], "Ga13": [6.85, 7.36, 3.27], "Ga15": [8.91, 8.45, 7.14], "In17": [7.42, 1.77, 4.58], "In18": [4.86, 3.82, 7.01], "In24": [9.93, 5.95, 8.49], "In25": [3.33, 1.1, 1.45], "In26": [7.61, 6.08, 5.81], "In30": [10.6, 2.67, 8.99], "O31": [6.6, 5.54, 9.99], "O33": [6.05, 6.15, 4.38], "O34": [1.27, 1.15, 2.61], "O36": [9.46, 7.55, 11.58], "O37": [9.74, 6.87, 6.59], "O38": [8.96, 4.62, 4.95], "O40": [5.75, 0.47, 4.63], "O41": [5.82, 5.8, 7.12], "O45": [9.11, 10.06, 8.04], "O46": [8.65, 7.36, 3.8], "O48": [3.38, 7.63, 4.07], "O49": [0.37, 6.95, 9.69], "O50": [-0.13, 3.32, 3.07], "O51": [3.51, 2.37, 3.28], "O52": [8.5, 2.53, 8.38], "O53": [-0.04, 6.03, 2.12], "O54": [9.33, 4.65, 10.02], "O55": [0.64, 5.97, 5.04], "O56": [8.43, 7.44, 8.79], "O59": [4.25, 8.93, 6.53], "O60": [9.67, 9.47, 5.59], "O61": [5.74, 2.82, 8.7], "O63": [7.04, 2.73, 0.46], "O64": [10.68, 4.15, 7.44], "O65": [6.03, 8.89, 3.81], "O66": [7.87, 0.57, 6.27], "O68": [6.91, 3.08, 6.33], "O69": [9.64, 10.1, 2.53], "O70": [3.73, 6.27, 0.2], "O73": [3.3, 10.52, 3.0], "O78": [1.04, 8.9, 7.27], "O80": [2.7, 6.55, 7.19], "O84": [4.52, 8.75, 1.38], "O85": [7.18, 8.13, 6.46], "O86": [6.26, 3.18, 3.69], "O87": [6.75, 7.24, 1.43], "O89": [1.01, 3.93, -0.1], "Zn91": [9.66, 5.7, 3.37], "Zn94": [10.59, 3.4, 4.89], "Zn97": [8.32, 6.22, 0.48], "Zn100": [7.51, 3.85, 9.6], "Zn101": [1.36, 10.24, 3.54], "Zn104": [0.22, 7.72, 5.87], "Pt106": [8.75, 3.74, 6.79]}}, {"charge": "+1", "unpaired_electrons": 1, "carriers": "on or beside the defect", "formation_energy_in_r2scan_ev": 2.16, "correction_included_in_hse06_ev": 0.45, "bonds_of_the_added_Pt": "O at 2.02, O at 2.12, O at 2.21, O at 2.35, In at 2.66, Zn at 2.76, Zn at 2.81 Å", "atoms_with_most_spin": [{"atom": "Pt106", "spin": 0.44}, {"atom": "O38", "spin": 0.21, "from_the_added_atom_angstrom": 2.4, "bonds": "Zn at 2.00, Zn at 2.02, In at 2.29, Pt at 2.35, In at 2.45 Å"}, {"atom": "O52", "spin": 0.14, "from_the_added_atom_angstrom": 2.2, "bonds": "Ga at 1.93, In at 2.18, Ga at 2.20, Pt at 2.21 Å"}], "other_minima": [{"uncorrected_energy_over_this_in_hse06_ev": -0.38, "unpaired_electrons": 1, "carriers": "some spread over the cell"}, {"uncorrected_energy_over_this_in_hse06_ev": 0.09, "unpaired_electrons": 1}], "unpaired_electrons_tried_in_either_method": [1, 3], "starts": {"HSE06": 3, "r²SCAN": 14}, "largest_force_ev_per_angstrom": 0.03, "relaxed_positions_of_atoms_that_moved_over_0.15_angstrom": {"Ga3": [3.89, 1.17, 4.62], "Ga4": [5.52, 6.01, 0.59], "Ga5": [6.88, 1.63, 7.48], "Ga13": [6.83, 7.26, 3.24], "Ga15": [8.89, 8.45, 7.1], "In18": [4.82, 3.88, 7.05], "In24": [9.92, 5.93, 8.44], "In26": [7.6, 6.0, 5.8], "In29": [6.09, 9.73, 5.76], "O31": [6.6, 5.54, 9.95], "O33": [6.04, 6.01, 4.35], "O36": [9.47, 7.53, 11.52], "O37": [9.79, 6.92, 6.56], "O38": [8.84, 4.46, 4.66], "O41": [5.73, 5.83, 7.13], "O43": [8.56, 4.77, 1.76], "O45": [9.02, 10.07, 7.99], "O46": [8.62, 7.28, 3.81], "O53": [-0.05, 6.01, 2.09], "O54": [9.38, 4.41, 9.86], "O55": [0.67, 5.94, 5.06], "O56": [8.45, 7.4, 8.78], "O60": [9.49, 9.58, 5.57], "O64": [10.75, 4.15, 7.39], "O65": [6.1, 8.78, 3.82], "O68": [6.87, 3.21, 6.36], "O69": [9.57, 10.05, 2.54], "O73": [2.91, 10.35, 2.62], "O74": [1.69, 7.87, 1.59], "O78": [1.07, 8.91, 7.27], "O80": [2.68, 6.52, 7.24], "O81": [4.19, 2.06, 6.17], "O85": [7.15, 8.06, 6.48], "O86": [6.18, 2.94, 3.53], "O87": [6.77, 7.21, 1.4], "Zn91": [9.6, 5.66, 3.24], "Zn94": [10.63, 3.57, 4.97], "Zn97": [8.29, 6.27, 0.4], "Zn100": [7.5, 3.86, 9.47], "Zn104": [0.27, 7.71, 5.88], "Pt106": [8.7, 3.86, 6.93]}}, {"charge": "0", "unpaired_electrons": 0, "carriers": "on or beside the defect", "lowest_of_the_charges_tried_at_fermi_levels": "above 2.67 eV", "formation_energy_in_r2scan_ev": 3.39, "bonds_of_the_added_Pt": "O at 1.98, O at 2.05, Zn at 2.38, O at 2.41, In at 2.53, Zn at 2.84 Å", "unpaired_electrons_tried_in_either_method": [0, 2], "starts": {"HSE06": 2, "r²SCAN": 16}, "largest_force_ev_per_angstrom": 0.018, "relaxed_positions_of_atoms_that_moved_over_0.15_angstrom": {"Ga5": [6.07, 1.54, 7.07], "Ga9": [9.19, 0.26, 6.51], "Ga13": [6.97, 7.09, 3.41], "Ga15": [8.89, 8.26, 6.76], "In18": [4.64, 3.92, 7.13], "In23": [1.0, 10.39, 9.08], "In26": [7.3, 5.37, 5.99], "In29": [6.13, 9.54, 5.85], "In30": [10.59, 2.5, 8.96], "O31": [6.59, 5.78, 10.02], "O32": [5.71, 8.47, 9.58], "O33": [6.05, 5.83, 4.41], "O35": [3.15, 0.18, 8.07], "O36": [9.47, 7.66, 11.14], "O45": [9.09, 9.68, 7.86], "O48": [3.32, 7.69, 4.01], "O52": [8.81, 1.22, 8.09], "O54": [9.44, 4.97, 10.25], "O56": [8.18, 5.18, 7.81], "O59": [4.24, 8.79, 6.63], "O60": [9.03, 9.47, 5.32], "O61": [5.49, 2.6, 8.56], "O64": [11.21, 4.11, 7.38], "O65": [6.05, 8.5, 4.03], "O66": [7.35, 0.65, 5.86], "O67": [0.65, 1.39, 8.21], "O71": [10.15, 1.99, 0.28], "O72": [6.21, -0.11, 7.95], "O77": [-0.35, 10.22, 10.64], "O79": [2.02, 1.02, 10.62], "O81": [4.35, 1.88, 6.16], "O85": [7.13, 7.77, 6.73], "O87": [6.82, 7.29, 1.57], "Zn93": [7.64, 10.43, 8.88], "Zn94": [10.38, 3.3, 5.77], "Zn98": [6.27, 7.0, 8.48], "Zn100": [7.64, 4.2, 9.8], "Pt106": [8.42, 3.14, 7.81]}}, {"charge": "−1", "unpaired_electrons": 1, "carriers": "on or beside the defect", "formation_energy_in_r2scan_ev": 5.67, "correction_included_in_hse06_ev": -0.19, "bonds_of_the_added_Pt": "O at 2.10, O at 2.30, Zn at 2.46, In at 2.51, In at 2.71, Zn at 2.92 Å", "atoms_with_most_spin": [{"atom": "Pt106", "spin": 0.48}, {"atom": "O68", "spin": 0.15, "from_the_added_atom_angstrom": 2.1, "bonds": "Ga at 1.91, Pt at 2.10, In at 2.18, In at 2.19 Å"}, {"atom": "O64", "spin": 0.11, "from_the_added_atom_angstrom": 2.7, "bonds": "Zn at 2.13, In at 2.17, In at 2.19, In at 2.34 Å"}], "other_minima": [{"uncorrected_energy_over_this_in_hse06_ev": 0.34, "unpaired_electrons": 1, "carriers": "some spread over the cell"}], "unpaired_electrons_tried_in_either_method": [1], "starts": {"HSE06": 2, "r²SCAN": 18}, "largest_force_ev_per_angstrom": 0.01, "relaxed_positions_of_atoms_that_moved_over_0.15_angstrom": {"Ga3": [3.83, 1.14, 4.61], "Ga4": [5.55, 6.06, 0.63], "Ga5": [6.81, 1.61, 7.46], "Ga9": [9.31, 0.43, 6.52], "Ga13": [6.84, 7.23, 3.3], "Ga15": [8.94, 8.46, 7.07], "In18": [4.76, 3.9, 7.1], "In24": [9.86, 5.9, 8.37], "In26": [7.75, 6.04, 5.74], "In29": [6.08, 9.69, 5.76], "O31": [6.66, 5.6, 10.03], "O33": [6.03, 6.01, 4.43], "O36": [9.49, 7.53, 11.5], "O37": [9.94, 7.0, 6.55], "O38": [8.86, 4.28, 4.66], "O40": [5.03, -0.15, 4.51], "O41": [5.3, 5.92, 7.38], "O45": [9.07, 10.09, 7.95], "O53": [-0.01, 6.01, 2.03], "O56": [8.45, 7.52, 8.75], "O61": [5.73, 2.71, 8.65], "O65": [6.11, 8.77, 3.81], "O66": [7.49, 0.63, 5.85], "O67": [0.49, 1.46, 8.13], "O72": [6.32, -0.07, 8.02], "O73": [2.89, 10.36, 2.65], "O85": [7.15, 8.04, 6.48], "O87": [6.79, 7.26, 1.46], "Zn91": [9.83, 5.41, 3.39], "Zn93": [7.47, 9.65, 8.99], "Zn94": [10.53, 3.48, 5.37], "Zn97": [8.33, 6.24, 0.56], "Zn100": [7.49, 3.93, 9.49], "Pt106": [8.3, 4.04, 7.16]}}]}